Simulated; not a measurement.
{"formula": "K2PbBe2F8", "space_group": "R-3m", "property": "refractive index and optical absorption", "method": {"name": "r²SCAN by independent particles, moved to HSE06's gap, without excitons, local fields, phonons or spin–orbit coupling", "program": "dft", "known_error": "In our tests on 54 crystals with direct gaps over 1.2 eV, it missed the refractive index measured below the gap by 3% on average, while Abbe numbers were about a quarter too high, and absorption near the edge was often only half the measured."}, "notes": ["If p, d or f levels of Pb form a band edge, spin–orbit coupling mixes them, which can shrink the spread between polarisations.", "The onsets share the error of HSE06's gap. In our tests on ten halides of Tl or Pb, HSE06 without spin–orbit coupling missed the measured gap by 0.3 eV on average, either way.", "In our tests on five halides of Tl or Pb, HSE06's gap with the coupling was 0.4 to 1.0 eV narrower than the measured one.", "Coordinates of k are in the reciprocal axes of the conventional cell.", "The remaining notes are on the crystal's structure and ground state.", "Without spin–orbit coupling, the gap in r²SCAN of a halide of Tl or Pb is typically about 10% too narrow.", "With spin–orbit coupling a gap in r²SCAN is usually too narrow, so it needn't be nearer the real one than the gap without."], "caution": "Some of these results are doubtful; see the notes after them.", "structure": {"cell": {"a": 5.401, "c": 20.465}, "sites": [["K", "6c", 0, 0, 0.2025], ["Pb", "3a", 0, 0, 0], ["Be", "6c", 0, 0, 0.403], ["F", "6c", 0, 0, 0.3279], ["F", "18h", 0.1566, 0.8434, 0.5717]], "relaxed_in": "r²SCAN", "starting_structure": "a measured one from the Crystallography Open Database"}, "values": {"refractive_index_at_long_wavelengths": 1.53, "electronic_permittivity": 2.33, "refractive_index_at_589_nm": 1.54, "refractive_index_at_589_nm_by_polarisation": {"across c": 1.54, "along c": 1.55}, "birefringence_at_long_wavelengths": 0.01, "birefringence_at_589_nm": 0.009, "abbe_number": 62, "onset_of_direct_absorption_at_1_per_μm_eV": 7.22, "onset_above_band_gap_eV": 0.1, "onset_of_direct_absorption_at_10_per_μm_eV": 7.24, "direct_absorption_at_589_nm_per_μm": 0, "efficiency_of_an_ideal_solar_cell_0.5_μm_thick_by_direct_absorption_percent": 0.0}, "ground_state": {"method": "r²SCAN", "program": "dft", "energy_above_hull_meV_per_atom": 0, "magnetic_order": "none"}, "notes_on_the_results": {"notes": ["Every transition is moved up by 0.98 eV, which makes the least direct gap 7.22 eV, as in HSE06. The band gap in HSE06 is 7.12 eV, and without phonons nothing is absorbed between the two.", "The transition across r²SCAN's least direct gap, at the zone-boundary point k = (0.5, 0, 0.5), is allowed: its Kane energy 2|p|²/m is 2.00 eV, as a mean over polarisations (3.0 across c and 0.04 along c).", "Some polarisation reaches 1 per μm at 7.22 eV, and at 7.46 eV all of them do, a spread of 0.24 eV. By axis, it is first reached at 7.22 eV across c and 7.46 eV along c.", "Up to 14 eV, the mean ε₂, smoothed, has peaks of 2.1 at 7.4 eV, 2.5 at 8.3 eV, 3.7 at 9.5 eV and 2.1 at 13.7 eV.", "Spin–orbit coupling, which is left out, narrows the least direct gap by 0.67 eV, and may move the onsets by as much."]}, "run_times": {"this_property": ["HSE06 single point with band energies (13 atoms, 36 k-points, bands at 3 k-points): 8 s on 16 vCPUs (AMD EPYC).", "r²SCAN single point with independent-particle optics, 2 runs (13 atoms, 108 k-points): 7 s (1 k-point for the optics, 27 empty bands) and 5.5 min (41 empty bands) on 4 vCPUs (AMD EPYC).", "Together these used 25 vCPU-minutes."]}}